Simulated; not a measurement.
{"formula": "C10H13BrO4S", "space_group": "P-1", "property": "Bader charges", "method": {"name": "r²SCAN+rVV10, with Bader's analysis of the density", "program": "our DFT code", "known_error": "In our tests on over 100 crystals, our DFT code's and VASP's mean charges of an element differed by 0.01 e in the median, and by about 0.3 e at most, in perchlorates, where our DFT code's match a calculation with all the electrons."}, "notes": ["Sites are numbered by element in the order of the structure's list, and are given only where an element's atoms differ by 0.05 e or more.", "A Bader charge is not an oxidation state: in a salt it's usually smaller, and in an alloy it also counts how the atoms share the space.", "Our own script averages the atoms' charges, and gives any maximum of the density on a bond between two like atoms of a non-metal or metalloid to those atoms.", "The remaining notes are on the crystal's structure and ground state.", "In a crystal of molecules, the gap in r²SCAN+rVV10 was typically 35 to 45% narrower than by G₀W₀ in our tests."], "structure": {"cell": {"a": 6.123, "b": 9.115, "c": 10.342, "alpha": 92.66, "beta": 94.6, "gamma": 102.33}, "sites": [["C", "2i", 0.0157, 0.2019, 0.3138], ["C", "2i", 0.0256, 0.2445, 0.0795], ["C", "2i", 0.0906, 0.7605, 0.0561], ["C", "2i", 0.132, 0.7977, 0.8151], ["C", "2i", 0.2911, 0.7872, 0.5487], ["C", "2i", 0.2814, 0.6837, 0.058], ["C", "2i", 0.3271, 0.8414, 0.4147], ["C", "2i", 0.3199, 0.7086, 0.8202], ["C", "2i", 0.3273, 0.6278, 0.5571], ["C", "2i", 0.3804, 0.6586, 0.9516], ["H", "2i", 0.0317, 0.2911, 0.8787], ["H", "2i", 0.1168, 0.3603, 0.1083], ["H", "2i", 0.1478, 0.1737, 0.0824], ["H", "2i", 0.1514, 0.8775, 0.0956], ["H", "2i", 0.2119, 0.7664, 0.3423], ["H", "2i", 0.2293, 0.5528, 0.4778], ["H", "2i", 0.2973, 0.9548, 0.4094], ["H", "2i", 0.3455, 0.6495, 0.15], ["H", "2i", 0.4029, 0.8637, 0.6216], ["H", "2i", 0.4737, 0.7732, 0.7859], ["H", "2i", 0.499, 0.8417, 0.3936], ["H", "2i", 0.506, 0.6309, 0.5554], ["H", "2i", 0.4776, 0.3949, 0.0433], ["O", "2i", 0.0038, 0.4949, 0.6949], ["O", "2i", 0.0612, 0.7924, 0.5695], ["O", "2i", 0.2094, 0.1921, 0.3106], ["O", "2i", 0.3823, 0.439, 0.7354], ["S", "2i", 0.2463, 0.546, 0.7038], ["Br", "2i", 0.2887, 0.0152, 0.8468]], "relaxed_in": "r²SCAN+rVV10", "starting_structure": "a measured one from the Crystallography Open Database"}, "values": {"mean_charges_e": {"C": 0.17, "H": 0.07, "O": -1.28, "S": 2.58, "Br": -0.13}, "charges_of_unlike_sites_e": {"C1": 1.69, "C2": 0.03, "C3": 0.02, "C4": 0.0, "C5": 0.46, "C6": -0.04, "C7": -0.02, "C8": -0.13, "C9": -0.19, "C10": -0.09, "H1": 0.05, "H2": 0.05, "H3": 0.05, "H4": 0.04, "H5": 0.06, "H6": 0.13, "H7": 0.05, "H8": 0.1, "H9": 0.06, "H10": 0.12, "H11": 0.04, "H12": 0.11, "H13": 0.07, "O1": -1.37, "O2": -1.14, "O3": -1.23, "O4": -1.37}, "mean_basin_volumes_Å3": {"C": 8.2, "H": 6.0, "O": 17.5, "S": 6.9, "Br": 34.6}}, "ground_state": {"method": "r²SCAN+rVV10", "program": "our DFT code", "energy_above_hull_meV_per_atom": 228, "magnetic_order": "none"}, "notes_on_the_results": {"notes": ["The basins leave out 3% of the cell, where the density is under 0.001 electrons per bohr³."]}, "run_times": {"this_property": ["Our DFT code, r²SCAN+rVV10 single point with Bader charges (58 atoms, 72 k-points): 59 s on 16 vCPUs (Intel Xeon)."]}}